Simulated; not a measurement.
{"material": "C2/m NbSb₂(20-1) on Fd-3m YNi₂(100)", "family": "joints between two conductors", "design": {"substrate": "YNi2", "film": "NbSb2", "fit": 1}, "method": "One abrupt interface between two stoichiometric slabs in vacuum, at 0 K, with the film strained to the substrate. Indices are on the axes of each space group's standard setting. Each crystal was relaxed beforehand in r²SCAN+rVV10 in VASP. The learned potential PET-MAD ranked its faces and endings, and with D3 chose the arrangement, and but for magnetic metals and some other magnets set the film's thinning and inner displacements and each slab's far face, which DFT holds as they are. r²SCAN+rVV10 in our DFT code (PAW, 480 eV, dipole correction) relaxed up to 6 Å on each side of the interface, and the same atoms of each slab alone, for up to three pairs of endings. The values are those of the pair with the highest work of separation less the cost of its two cuts, which is the potential's less what the bare slabs gain in DFT.", "check_against_measurements": {"summary": "The works were compared with published values for 30 pairs. The 6 pairs of solid elements, whose values rest on estimated surface energies, were 0.27 J/m² off (root mean square), but the 24 of a metal on a carbide, nitride or boride, mostly measured as liquid drops and then raised by 28% (the median by which the solid metals' calculated surface energies exceed their liquids' measured surface tensions), were 1.3 J/m² too high on average, and their differences hardly beat predicting none (1.15 against 1.26 J/m²). The work functions of 41 faces, nearly all of elements, were 0.31 eV off, and 0.11 eV too low on average. Works between other compounds, and the distance, are unchecked. About a fifth of the library was added after this comparison: most of its magnets, ordered alloys and semimetals, every crystal of over 24 atoms, and those with Pr, Nd or a noble gas.", "properties": {"work of separation": {"bar": "missed, with an error in a change of 1.18 J/m², against a bar of 0.45 and 1.44 for predicting no change", "least_change_taken_as_resolved": "1.45 J/m²"}, "contact potential": {"bar": "missed, with an error in a change of 0.41 eV, against a bar of 0.30 and 0.82 for predicting no change", "least_change_taken_as_resolved": "0.45 eV"}}}, "warnings": ["Nothing tests how far the two crystals would react in time, or whether this interface could be grown. Other faces, endings or oxygen contents can give very different values."], "caution": "Some of these results are doubtful; see the notes after them.", "substrate": {"formula": "YNi2", "space_group": "Fd-3m", "lattice_lengths_A": [7.101, 7.101, 7.101], "face": "(100)", "cells_in_the_ending": 1, "outer_planes_before_relaxing": "Ni₂, Y at 0.9 Å, Ni₂ at 1.8 Å, Y at 2.7 Å", "on_the_relaxed_bare_face": "each element's outermost atom lies at a depth of 0.0 Å for Ni and 0.3 Å for Y", "bare_work_function_eV": 3.99}, "film": {"formula": "NbSb2", "space_group": "C2/m", "lattice_lengths_A": [10.262, 3.658, 8.371], "face": "(20-1)", "cells_in_the_ending": 1, "outer_planes_before_relaxing": "Sb, Sb at 0.3 Å, Nb at 1.0 Å, Nb at 2.1 Å", "on_the_relaxed_bare_face": "each element's outermost atom lies at a depth of 0.0 Å for Sb and 1.0 Å for Nb", "note": "The lattice lengths are the unstrained crystal's, and the bare levels the strained film's.", "bare_work_function_eV": 4.92}, "fit": "4 cells of NbSb₂(20-1) on 4 of YNi₂(100), with [010] along [001], in 100.8 Å² and 156 atoms; the film is strained by −2.8% and −2.9% in the plane and +1.9% along its normal", "values": {"work_of_separation_J_per_m2": 2.5, "shortest_distance_across_A": 2.41, "contact_potential_eV": 0.94}, "standard_errors": {}, "definitions": {"work_of_separation_J_per_m2": "The energy to part the interface into two relaxed slabs, with the film still strained.", "shortest_distance_across_A": "The shortest distance between an atom of the substrate and one of the film.", "contact_potential_eV": "The film's work function less the substrate's, on the bare faces that join."}, "search": ["the learned potential PET-MAD, with D3's dispersion, relaxed 32 placings of 2 pairs of endings, and has a work of separation of 2.79 J/m² for this one", "YNi₂ ends, before relaxing and in one cell of its face, in Ni₂, Y at 0.9 Å, Ni₂ at 1.8 Å, Y at 2.7 Å", "NbSb₂ ends, before relaxing and in one cell of its face, in Sb, Sb at 0.3 Å, Nb at 1.0 Å, Nb at 2.1 Å"], "other_endings": ["in the same DFT with YNi₂ ending in Y, Ni₂ at 0.9 Å, Y at 1.8 Å, Ni₂ at 2.7 Å, which ranks 0.49 J/m² behind: contact potential +2.07 eV and work of separation 1.96 J/m², with a bare work function of 2.86 eV for YNi₂ and Sb–Ni nearest across (its joined cell's furthest atom, of Sb, moved 1.75 Å; less sure, for a rearranged joined cell and a rearranged bare slab)"], "bonding": "shortest distance across 2.41 Å (Sb–Ni, the film's atom first); contacts within 1.17 times their covalent radii and 0.7 Å of both atoms' shortest: Sb–Ni 16.9 per nm² at 2.41–3.06 Å, Nb–Ni 2.0 per nm² at 2.86–3.00 Å, Sb–Y 5.0 per nm² at 3.03–3.16 Å, Nb–Y 2.0 per nm² at 3.39–3.41 Å", "structure": {"cell_A": [[5.021, 5.021, 0.0], [-10.042, 10.042, 0.0], [0.0, 0.0, 40.32]], "symbols": "Y Ni Ni Y Ni Ni Y Ni Ni Y Ni Ni Y Ni Ni Y Ni Ni Y Ni Ni Y Ni Ni Y Ni Ni Y Ni Ni Y Ni Ni Y Ni Ni Y Ni Ni Y Ni Ni Y Ni Ni Y Ni Ni Y Ni Ni Y Ni Ni Y Ni Ni Y Ni Ni Y Ni Ni Y Ni Ni Y Ni Ni Y Ni Ni Y Ni Ni Y Ni Ni Y Ni Ni Y Ni Ni Sb Sb Nb Nb Sb Sb Sb Sb Nb Nb Sb Sb Sb Sb Nb Nb Sb Sb Sb Sb Nb Nb Sb Sb Sb Sb Nb Nb Sb Sb Sb Sb Nb Nb Sb Sb Sb Sb Nb Nb Sb Sb Sb Sb Nb Nb Sb Sb Sb Sb Nb Nb Sb Sb Sb Sb Nb Nb Sb Sb Sb Sb Nb Nb Sb Sb Sb Sb Nb Nb Sb Sb", "substrate_atoms": 84, "positions_from_the_learned_potential_A": [[-5.02, 7.53, 6.81], [-2.51, 6.26, 7.85], [-2.51, 8.8, 7.85], [0.0, 10.04, 8.7], [-3.79, 7.53, 9.49], [-1.23, 7.53, 9.49], [-2.51, 5.02, 10.44], [-5.02, 8.78, 11.29], [-5.02, 6.28, 11.3], [-2.51, 7.53, 12.18], [-1.26, 5.02, 13.06], [-3.77, 5.02, 13.06], [-5.01, 7.48, 13.98], [-2.51, 6.25, 14.89], [-2.49, 8.78, 14.87], [-0.05, 10.04, 15.85], [-3.79, 7.55, 16.61], [-1.27, 7.52, 16.65], [-2.5, 4.97, 17.71], [-5.07, 8.85, 18.34], [-5.18, 6.46, 18.34], [-5.02, 12.55, 6.81], [-2.51, 11.28, 7.85], [-7.53, 8.8, 7.85], [-5.02, 10.04, 8.7], [-3.79, 12.55, 9.49], [-6.25, 7.53, 9.49], [-2.51, 10.04, 10.44], [-5.02, 13.8, 11.29], [-5.02, 11.3, 11.3], [-7.53, 7.53, 12.18], [-1.26, 10.04, 13.06], [-3.77, 10.04, 13.06], [-5.02, 12.56, 13.93], [-2.46, 11.27, 14.79], [-7.5, 8.81, 14.78], [-4.96, 10.0, 15.67], [-3.74, 12.53, 16.34], [-6.32, 7.56, 16.54], [-2.59, 10.09, 17.89], [-4.88, 13.72, 17.94], [-5.09, 11.39, 17.94], [0.01, 2.5, 6.81], [-7.53, 11.28, 7.85], [2.51, 3.78, 7.85], [-5.02, 15.06, 8.7], [1.23, 2.51, 9.49], [-6.25, 12.55, 9.49], [-7.53, 10.04, 10.44], [0.0, 3.76, 11.29], [0.0, 1.26, 11.3], [2.51, 2.51, 12.18], [-6.28, 10.04, 13.06], [-8.79, 10.04, 13.06], [-0.01, 2.55, 13.96], [-7.55, 11.29, 14.78], [2.47, 3.79, 14.79], [4.97, 5.06, 15.68], [1.27, 2.51, 16.51], [-6.3, 12.59, 16.36], [-7.52, 10.12, 17.6], [0.09, 3.6, 18.33], [0.05, 1.24, 18.28], [0.01, 7.53, 6.81], [2.51, 6.26, 7.85], [-2.51, 3.78, 7.85], [0.0, 5.01, 8.7], [1.23, 7.53, 9.49], [-1.23, 2.51, 9.49], [2.51, 5.02, 10.44], [0.0, 8.78, 11.29], [0.0, 6.28, 11.3], [-2.51, 2.51, 12.18], [3.77, 5.02, 13.06], [1.26, 5.02, 13.06], [-0.0, 7.53, 14.03], [2.49, 6.27, 14.85], [-2.52, 3.79, 14.88], [0.03, 5.01, 15.82], [1.27, 7.5, 16.62], [-1.25, 2.48, 16.58], [2.56, 4.97, 17.88], [0.06, 8.72, 18.39], [-0.02, 6.24, 18.38], [-4.19, 5.4, 33.51], [-1.29, 2.49, 33.25], [0.98, 7.75, 32.39], [0.26, 0.94, 31.25], [2.56, 6.17, 30.68], [-3.32, 4.53, 30.29], [-0.9, 9.63, 28.31], [2.0, 6.73, 27.99], [-3.23, 4.43, 27.34], [3.55, 5.18, 26.15], [-1.68, 2.87, 25.49], [-0.04, 8.76, 25.17], [3.66, 5.09, 23.21], [-2.24, 3.42, 22.84], [0.05, 8.62, 22.27], [-0.7, 1.93, 21.01], [1.64, 7.2, 20.08], [-4.24, 5.34, 20.26], [-7.96, 11.67, 33.51], [-5.05, 8.77, 33.25], [-7.8, 9.01, 32.39], [-3.51, 7.22, 31.25], [-6.23, 7.43, 30.68], [-7.09, 10.8, 30.29], [0.35, 0.84, 28.31], [-6.79, 7.99, 27.99], [-7.0, 10.7, 27.34], [-5.24, 6.44, 26.15], [-5.45, 9.15, 25.49], [-8.83, 10.02, 25.17], [-5.14, 6.32, 23.22], [-6.04, 9.64, 22.76], [-8.74, 9.99, 22.24], [-4.48, 8.07, 20.99], [-7.09, 7.91, 19.6], [-8.09, 11.92, 19.97], [-1.68, 7.91, 33.51], [1.22, 5.01, 33.25], [-1.53, 5.24, 32.39], [2.77, 3.45, 31.25], [0.05, 3.66, 30.68], [-0.81, 7.04, 30.29], [-3.42, 7.12, 28.31], [-0.51, 4.22, 27.99], [-0.72, 6.94, 27.34], [1.03, 2.67, 26.15], [0.83, 5.38, 25.49], [-2.55, 6.25, 25.17], [1.14, 2.59, 23.2], [0.3, 5.96, 22.85], [-2.43, 6.15, 22.25], [1.84, 4.43, 21.11], [-0.85, 4.68, 20.32], [-1.79, 7.94, 20.05], [-5.45, 14.18, 33.51], [-2.54, 11.28, 33.25], [-5.29, 11.52, 32.39], [-1.0, 9.73, 31.25], [-3.72, 9.94, 30.68], [-4.58, 13.31, 30.29], [2.86, 3.35, 28.31], [-4.28, 10.5, 27.99], [-4.49, 13.21, 27.34], [-2.73, 8.95, 26.15], [-2.94, 11.66, 25.49], [-6.31, 12.53, 25.17], [-2.66, 8.83, 23.19], [-3.47, 12.26, 22.79], [-6.21, 12.4, 22.21], [-1.91, 10.65, 21.12], [-4.68, 10.76, 20.25], [-5.5, 14.33, 20.18]], "relaxed_positions_A": [[-5.02, 7.53, 6.81], [-2.51, 6.26, 7.85], [-2.51, 8.8, 7.85], [0.0, 10.04, 8.7], [-3.79, 7.53, 9.49], [-1.23, 7.53, 9.49], [-2.51, 5.02, 10.44], [-5.02, 8.78, 11.29], [-5.02, 6.28, 11.3], [-2.51, 7.53, 12.18], [-1.26, 5.02, 13.06], [-3.77, 5.02, 13.06], [-5.01, 7.47, 13.99], [-2.51, 6.25, 14.91], [-2.48, 8.77, 14.88], [-0.05, 10.02, 15.87], [-3.78, 7.54, 16.62], [-1.26, 7.5, 16.66], [-2.5, 4.96, 17.75], [-5.05, 8.86, 18.33], [-5.16, 6.42, 18.35], [-5.02, 12.55, 6.81], [-2.51, 11.28, 7.85], [-7.53, 8.8, 7.85], [-5.02, 10.04, 8.7], [-3.79, 12.55, 9.49], [-6.25, 7.53, 9.49], [-2.51, 10.04, 10.44], [-5.02, 13.8, 11.29], [-5.02, 11.3, 11.3], [-7.53, 7.53, 12.18], [-1.26, 10.04, 13.06], [-3.77, 10.04, 13.06], [-5.01, 12.55, 13.93], [-2.46, 11.27, 14.81], [-7.49, 8.81, 14.79], [-4.95, 9.99, 15.67], [-3.74, 12.55, 16.37], [-6.32, 7.55, 16.57], [-2.58, 10.02, 17.89], [-4.88, 13.73, 17.98], [-5.06, 11.38, 17.97], [0.01, 2.5, 6.81], [-7.53, 11.28, 7.85], [2.51, 3.78, 7.85], [-5.02, 15.06, 8.7], [1.23, 2.51, 9.49], [-6.25, 12.55, 9.49], [-7.53, 10.04, 10.44], [0.0, 3.76, 11.29], [0.0, 1.26, 11.3], [2.51, 2.51, 12.18], [-6.28, 10.04, 13.06], [-8.79, 10.04, 13.06], [-0.01, 2.56, 13.96], [-7.55, 11.29, 14.79], [2.47, 3.79, 14.8], [4.97, 5.06, 15.68], [1.26, 2.52, 16.52], [-6.28, 12.59, 16.38], [-7.51, 10.17, 17.61], [0.1, 3.6, 18.34], [0.04, 1.24, 18.29], [0.01, 7.53, 6.81], [2.51, 6.26, 7.85], [-2.51, 3.78, 7.85], [0.0, 5.01, 8.7], [1.23, 7.53, 9.49], [-1.23, 2.51, 9.49], [2.51, 5.02, 10.44], [0.0, 8.78, 11.29], [0.0, 6.28, 11.3], [-2.51, 2.51, 12.18], [3.77, 5.02, 13.06], [1.26, 5.02, 13.06], [-0.0, 7.53, 14.02], [2.49, 6.28, 14.86], [-2.52, 3.78, 14.89], [0.04, 5.01, 15.83], [1.28, 7.5, 16.63], [-1.26, 2.48, 16.6], [2.57, 4.97, 17.87], [0.08, 8.69, 18.44], [0.02, 6.22, 18.39], [-4.25, 5.44, 33.59], [-1.34, 2.54, 33.33], [0.93, 7.79, 32.48], [0.21, 0.99, 31.33], [2.51, 6.22, 30.77], [-3.38, 4.57, 30.38], [-0.96, 9.67, 28.39], [1.94, 6.78, 28.08], [-3.28, 4.47, 27.42], [3.49, 5.22, 26.23], [-1.73, 2.91, 25.58], [-0.09, 8.81, 25.26], [3.62, 5.12, 23.26], [-2.29, 3.46, 22.91], [0.01, 8.65, 22.33], [-0.75, 1.98, 21.09], [1.62, 7.2, 20.14], [-4.26, 5.36, 20.32], [-8.01, 11.72, 33.59], [-5.1, 8.81, 33.33], [-7.85, 9.05, 32.48], [-3.56, 7.26, 31.33], [-6.28, 7.47, 30.77], [-7.14, 10.85, 30.38], [0.3, 0.89, 28.39], [-6.84, 8.03, 28.08], [-7.05, 10.75, 27.42], [-5.29, 6.48, 26.23], [-5.5, 9.19, 25.58], [-8.88, 10.06, 25.26], [-5.18, 6.36, 23.27], [-6.06, 9.68, 22.82], [-8.76, 9.98, 22.27], [-4.5, 8.1, 21.04], [-7.06, 7.86, 19.52], [-8.14, 11.88, 20.08], [-1.74, 7.95, 33.59], [1.17, 5.05, 33.33], [-1.58, 5.28, 32.48], [2.72, 3.5, 31.33], [-0.0, 3.71, 30.77], [-0.87, 7.08, 30.38], [-3.47, 7.16, 28.39], [-0.57, 4.27, 28.08], [-0.77, 6.98, 27.42], [0.98, 2.71, 26.23], [0.78, 5.42, 25.58], [-2.6, 6.3, 25.26], [1.1, 2.61, 23.26], [0.26, 5.98, 22.91], [-2.45, 6.19, 22.32], [1.8, 4.45, 21.15], [-0.87, 4.69, 20.35], [-1.78, 7.96, 20.15], [-5.5, 14.23, 33.59], [-2.59, 11.32, 33.33], [-5.34, 11.56, 32.48], [-1.05, 9.77, 31.33], [-3.77, 9.98, 30.77], [-4.63, 13.36, 30.38], [2.81, 3.4, 28.39], [-4.33, 10.54, 28.08], [-4.54, 13.26, 27.42], [-2.78, 8.99, 26.23], [-2.99, 11.7, 25.58], [-6.37, 12.57, 25.26], [-2.7, 8.87, 23.26], [-3.51, 12.28, 22.85], [-6.25, 12.43, 22.25], [-1.94, 10.68, 21.16], [-4.69, 10.76, 20.27], [-5.54, 14.37, 20.21]], "largest_force_eV_per_A": 0.076}, "notes_on_the_results": {"warnings": ["NbSb₂ has few states at its Fermi level, which its faces, strain or doping can therefore move, and it's calculated without spin–orbit coupling."]}, "run_times": ["structure search with the learned potential PET-MAD and D3 (156 atoms): 341 s on 16 vCPUs (AMD EPYC).", "r²SCAN+rVV10 relaxation of a slab in our DFT code, 5 runs (72 to 156 atoms): 81 to 498 s each on 16 vCPUs (AMD EPYC).", "r²SCAN+rVV10 single point of a slab in our DFT code, 2 runs (156 atoms): 864 to 942 s each on 60 vCPUs (AMD EPYC, Intel Xeon).", "r²SCAN+rVV10 single point of a slab in our DFT code, 3 runs (72 to 84 atoms): 155 to 446 s each on 16 vCPUs (AMD EPYC, Intel Xeon)."]}